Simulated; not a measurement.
{"formula": "SrTe", "space_group": "Fm-3m", "property": "a first look at the mean thermal expansion and, from orthorhombic up, each axis's", "method": {"name": "quasi-harmonic phonons in a learned potential, starting from the crystal as relaxed in r²SCAN+rVV10", "program": "the learned potential PET-OMat", "settings": {"potential": "PET-OMat"}, "run_in": "PET-OMat", "by_quantity": ["bulk modulus: PET-OMat, Reuss's bound at 300 K, on a structure that the potential relaxed and DFT didn't", "Grüneisen parameter, linear thermal expansion: PET-OMat, quasi-harmonic to first order, on a structure that the potential relaxed and DFT didn't, at 300 K", "heat capacity: PET-OMat, quasi-harmonic to first order, at constant pressure, on a structure that the potential relaxed and DFT didn't, at 300 K", "mean linear thermal expansion: PET-OMat, quasi-harmonic to first order, on a structure that the potential relaxed and DFT didn't"], "in_general": "The potential, not DFT, relaxes the crystal, whose phonons are calculated with it pulled and pushed. Grüneisen's relation gives the expansion, at the volume of 0 K. A potential's phonons can change erratically with strain. Which axis expands most is often wrong. The potential gives the forces and stresses. Our own scripts relax the crystal and take its compliance and force constants by finite differences, phonopy interpolates those, and the scripts sum over the modes.", "caveats": ["This first-order formula was chosen here over the full quasi-harmonic one because it matched measured expansions better, and this crystal may have been among those compared."]}, "notes": ["Thermal expansion, quasi-harmonic to first order, in the learned potential PET-OMat, which learned PBE. The potential itself relaxed the crystal, to 38.04 Å³ per atom, and every value here is for that structure, which DFT didn't relax. The phonons are on a dense mesh, with the crystal pulled and pushed a little. It leaves out electrons, spins, defects, melting and other changes of phase, and any anharmonicity beyond the modes' shift with strain."], "values": {"mean_linear_thermal_expansion_at_300_K_by_a_learned_potential_in_10⁻⁶/K": 16.2, "mean_linear_thermal_expansion_from_300_to_1000_K_by_a_learned_potential_in_10⁻⁶/K": 16.4, "mean_Grüneisen_parameter_at_300_K_by_a_learned_potential": 1.45, "thermal_pressure_coefficient_at_300_K_by_a_learned_potential_in_MPa/K": 1.54, "Reuss_bulk_modulus_at_300_K_by_a_learned_potential_in_GPa": "30.7 (and 32.1 at 0 K without vibrations)", "heat_capacity_at_constant_pressure_at_300_K_by_a_learned_potential_in_J/(K·mol_of_atoms)": 25.0, "thermal_expansion_along_a_at_300_K_by_a_learned_potential_in_10⁻⁶/K": 16.2, "thermal_expansion_along_b_at_300_K_by_a_learned_potential_in_10⁻⁶/K": 16.2, "thermal_expansion_along_c_at_300_K_by_a_learned_potential_in_10⁻⁶/K": 16.2}, "structure": {"cell": {"a": 6.666}, "sites": [["Sr", "4a", 0, 0, 0], ["Te", "4b", 0.5, 0.5, 0.5]], "relaxed_in": "r²SCAN+rVV10", "starting_structure": "a calculated one from the Materials Project"}, "notes_on_the_results": {"notes": ["At 300 K the mean linear coefficient is 16.2 × 10⁻⁶/K. The mean coefficient is 13.9 at 100 K, 15.8 at 200 K, 16.3 at 400 K, 16.4 at 500 K, 16.5 at 700 K and 16.5 at 1000 K, and averages 16.4 from 300 to 1000 K. The modes and the stiffness are kept as at 0 K, so a real crystal's coefficient usually rises further when hot.", "At 300 K the coefficient is the mean Grüneisen parameter, 1.45, times the heat capacity, 1.07 J/(K cm³), over three times the bulk modulus, 31.8 GPa by Reuss's bound, all at the volume that zero-point motion gives at 0 K. The first two multiply to the thermal pressure coefficient, by which the pressure rises at fixed volume: 1.54 MPa/K.", "The lowest third of the modes, at 58 cm⁻¹ on average and with 61% of their kinetic energy on Te, have a Grüneisen parameter of 0.65, and add 2.5 × 10⁻⁶/K to the mean coefficient. For the middle third (93 cm⁻¹, 57% on Te) those are 1.75 and 6.5, and for the highest (120 cm⁻¹, 69% on Sr) 1.95 and 7.2.", "Zero-point motion changes the static crystal's volume by +0.36%, and warming to 300 K by a further +1.17%. That takes the bulk modulus from the static crystal's 32.1 GPa to 30.7. The heat capacity at 300 K is 24.5 J/(K·mol of atoms) at constant volume, and 25.0 at constant pressure."]}, "run_times": {"this_calculation": ["The learned potential PET-OMat, relaxation (2 atoms): 10 s on 4 vCPUs (AMD EPYC).", "The learned potential PET-OMat, relaxation, and quasi-harmonic phonons in supercells (2-atom unit cell): 30 s on 4 vCPUs (AMD EPYC).", "Together these used 2.7 vCPU-minutes."]}}